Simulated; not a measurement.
{"formula": "SrGa2As2", "space_group": "P2/m", "property": "electric field gradients and quadrupole couplings", "method": {"name": "r²SCAN", "program": "dft", "known_error": "In our tests on 74 crystals, 83 quadrupole couplings of various elements lay typically 10% from the measured ones, and within 25% four times in five, though small ones can be far off."}, "notes": ["The gradients are for atoms at rest. Vzz is the tensor's principal value of largest size. A coupling is the size of eQVzz/h, for the isotope's tabulated quadrupole moment Q (Stone, IAEA, INDC(NDS)-0833, 2021). A site's number counts its element's sites in the structure's order."], "caution": "Some of these results are doubtful; see the notes after them.", "values": {"sites": {"Sr1": {"Vzz_1e21_V_per_m2": 0.63, "asymmetry": 0.16, "isotope": "87Sr", "quadrupole_coupling_size_MHz": 4.65, "highest_NQR_line_MHz": 0.773}, "Sr2": {"Vzz_1e21_V_per_m2": 0.84, "asymmetry": 0.75, "isotope": "87Sr", "quadrupole_coupling_size_MHz": 6.2, "highest_NQR_line_MHz": 0.984}, "Sr3": {"Vzz_1e21_V_per_m2": 1.93, "asymmetry": 0.8, "isotope": "87Sr", "quadrupole_coupling_size_MHz": 14.2, "highest_NQR_line_MHz": 2.24}, "Ga1": {"Vzz_1e21_V_per_m2": -6.6, "asymmetry": 0.04, "isotope": "69Ga", "quadrupole_coupling_size_MHz": 27.3, "highest_NQR_line_MHz": 13.7}, "Ga2": {"Vzz_1e21_V_per_m2": -6.53, "asymmetry": 0.08, "isotope": "69Ga", "quadrupole_coupling_size_MHz": 27.0, "highest_NQR_line_MHz": 13.5}, "Ga3": {"Vzz_1e21_V_per_m2": -7.32, "asymmetry": 0.14, "isotope": "69Ga", "quadrupole_coupling_size_MHz": 30.3, "highest_NQR_line_MHz": 15.2}, "Ga4": {"Vzz_1e21_V_per_m2": -7.28, "asymmetry": 0.06, "isotope": "69Ga", "quadrupole_coupling_size_MHz": 30.1, "highest_NQR_line_MHz": 15.1}, "As1": {"Vzz_1e21_V_per_m2": -7.07, "asymmetry": 0.24, "Vzz_axis": "along a", "isotope": "75As", "quadrupole_coupling_size_MHz": 53.2, "highest_NQR_line_MHz": 26.8}, "As2": {"Vzz_1e21_V_per_m2": -7.98, "asymmetry": 0.51, "Vzz_axis": "at 63° to its shortest bond (to Ga)", "isotope": "75As", "quadrupole_coupling_size_MHz": 60.0, "highest_NQR_line_MHz": 31.3}, "As3": {"Vzz_1e21_V_per_m2": -8.78, "asymmetry": 0.25, "Vzz_axis": "at 70° to its shortest bond (to Ga)", "isotope": "75As", "quadrupole_coupling_size_MHz": 66.0, "highest_NQR_line_MHz": 33.4}, "As4": {"Vzz_1e21_V_per_m2": -6.38, "asymmetry": 0.0, "Vzz_axis": "at 62° to its shortest bond (to Ga)", "isotope": "75As", "quadrupole_coupling_size_MHz": 48.0, "highest_NQR_line_MHz": 24.0}}}, "structure": {"cell": {"a": 9.621, "b": 4.056, "c": 12.559, "beta": 95.84}, "sites": [["Sr", "1a", 0, 0, 0], ["Sr", "1g", 0.5, 0, 0.5], ["Sr", "2n", 0.2011, 0.5, 0.2758], ["Ga", "2m", 0.1077, 0, 0.5633], ["Ga", "2m", 0.4, 0, 0.0533], ["Ga", "2n", 0.196, 0.5, 0.8238], ["Ga", "2n", 0.3932, 0.5, 0.7198], ["As", "2m", 0.0522, 0, 0.7576], ["As", "2m", 0.4504, 0, 0.2536], ["As", "2n", 0.244, 0.5, 0.0236], ["As", "2n", 0.2594, 0.5, 0.5343]], "relaxed_in": "r²SCAN", "starting_structure": "a calculated one from the Materials Project"}, "ground_state": {"method": "r²SCAN", "program": "dft", "energy_above_hull_meV_per_atom": 0, "magnetic_order": "none"}, "notes_on_the_results": {"notes": ["By Löwdin's projections, As1's p orbital along the axis of Vzz holds 1.36 electrons, and the two across it 1.22 each on average; As2's p orbital along the axis of Vzz holds 1.37 electrons, and the two across it 1.21 each on average; As3's p orbital along the axis of Vzz holds 1.37 electrons, and the two across it 1.20 each on average. These counts move charge from anions to cations, so they compare only between sites with like neighbours, and to about 0.03 electron. In our tests an imbalance of under 0.2 electron followed the gradient poorly.", "Where the asymmetry is near 1, Vzz's sign and axis say little.", "The remaining notes are on the crystal's structure and ground state.", "At its size, the gap in r²SCAN is typically 20 to 40% too narrow, by our tests, and can be under half the real one."]}, "run_times": {"this_property": ["r²SCAN single point with electric field gradients (20 atoms, 84 k-points): 11 s on 16 vCPUs (AMD EPYC).", "r²SCAN single point (20 atoms, 84 k-points): 24 s on 16 vCPUs (AMD EPYC).", "Together these used 9.3 vCPU-minutes."]}}